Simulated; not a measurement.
{"formula": "CaP3", "space_group": "P-1", "property": "Bader charges", "method": {"name": "r²SCAN, with Bader's analysis of the density", "program": "our DFT code", "known_error": "In our tests on over 100 crystals, our DFT code's and VASP's mean charges of an element differed by 0.01 e in the median, and by about 0.3 e at most, in perchlorates, where our DFT code's match a calculation with all the electrons."}, "notes": ["Sites are numbered by element in the order of the structure's list, and are given only where an element's atoms differ by 0.05 e or more.", "A Bader charge is not an oxidation state: in a salt it's usually smaller, and in an alloy it also counts how the atoms share the space.", "Our own script averages the atoms' charges, and gives any maximum of the density on a bond between two like atoms of a non-metal or metalloid to those atoms.", "Electrons between the atoms, as in an electride, count as an atom's unless the density has a maximum there."], "caution": "The crystal's structure or ground state is in some doubt; see the notes after the results.", "values": {"mean_charges_e": {"Ca": 1.45, "P": -0.48}, "charges_of_unlike_sites_e": {"P1": -0.62, "P2": -0.63, "P3": -0.2}, "mean_basin_volumes_Å3": {"Ca": 13.9, "P": 22.4}}, "structure": {"cell": {"a": 5.59, "b": 5.658, "c": 5.684, "alpha": 69.71, "beta": 79.84, "gamma": 75.11}, "sites": [["Ca", "2i", 0.1771, 0.1405, 0.1449], ["P", "2i", 0.099, 0.2999, 0.5967], ["P", "2i", 0.3731, 0.675, 0.893], ["P", "2i", 0.4933, 0.3037, 0.4994]], "relaxed_in": "r²SCAN", "starting_structure": "a calculated one from the Materials Project"}, "ground_state": {"method": "r²SCAN", "program": "our DFT code", "energy_above_hull_meV_per_atom": 0, "magnetic_order": "none"}, "notes_on_the_results": {"notes": ["The remaining notes are on the crystal's structure and ground state.", "The ground state's bands, in r²SCAN, touch or overlap only slightly, and that functional can close a real gap."]}, "run_times": {"this_property": ["Our DFT code, r²SCAN single point with Bader charges (8 atoms, 252 k-points): 5 s on 16 vCPUs (AMD EPYC)."]}}